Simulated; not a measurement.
{"material": "amorphous Zn₄₈Mg₃₀In₁₂Ga₁₀ oxide", "nominal_atomic_percent": {"Ga": 4.74, "In": 5.69, "Mg": 14.22, "O": 52.61, "Zn": 22.75}, "how_its_cells_were_made": "The learned potential PET-MAD-S 1.6 cooled 6 melts of about 98 atoms (starting temperature 2500 to 2900 K) at 54 to 520 K/ps, with its pressure corrected to DFT's, to 45% of their starting temperature, and then to 300 K in a few ps. VASP, in r²SCAN+rVV10 without spin, then relaxed each glass's atoms and volume at 0 K. Springs kept the hot anions from pairing. So fast a quench leaves more disorder than a real glass has, and the composition may really crystallise or unmix.", "cell": "Number 4 of 6. One cell's values scatter about the glass's.", "atoms_in_the_cell": {"Ga": 4, "In": 6, "Mg": 14, "O": 51, "Zn": 22}, "structure": {"method": "A learned potential's quench, last relaxed in r²SCAN+rVV10 by our DFT code.", "cubic_cell_side_angstrom": 10.547, "positions_angstrom": {"Ga": [[8.96, 1.27, 5.72], [1.24, 10.16, 9.29], [6.71, 10.13, 10.47], [4.04, 2.97, 7.33]], "In": [[1.0, 7.55, 8.41], [7.79, 4.73, 0.9], [4.0, 5.25, 9.67], [5.35, 2.71, 1.9], [9.81, 4.35, 6.01], [3.01, 10.51, 2.75]], "Mg": [[9.71, 9.93, 0.88], [6.6, 9.24, 5.85], [3.73, 8.26, 4.78], [9.53, 2.14, 8.89], [1.69, 2.3, 5.06], [9.69, 7.22, 0.39], [2.52, 3.08, 1.82], [6.57, 4.82, 7.02], [4.09, 6.54, 7.11], [6.62, 1.25, 7.76], [4.06, 0.92, 9.95], [0.05, 4.93, 3.16], [4.07, 4.39, 4.65], [7.52, 1.14, 2.96]], "O": [[5.94, 2.14, 3.83], [1.94, 1.64, 3.24], [7.5, 2.94, 1.99], [8.55, 1.05, 7.55], [7.98, 6.55, 10.11], [0.58, 3.47, 1.93], [4.65, 7.44, 3.16], [3.98, 4.16, 2.7], [6.03, 1.15, 9.68], [1.4, 6.42, 3.09], [0.2, 5.9, 9.49], [9.37, 0.49, 2.47], [3.59, 2.62, 5.59], [5.57, 4.19, 0.27], [2.34, 4.04, 10.48], [4.88, 8.2, 6.39], [0.21, 3.35, 7.88], [3.93, 6.59, 0.66], [0.38, 8.73, 10.21], [5.59, 5.95, 8.29], [7.15, 8.13, 4.17], [8.44, 9.97, 9.97], [8.4, 5.45, 7.08], [3.06, 9.93, 9.16], [9.48, 8.3, 2.13], [2.99, 7.17, 8.67], [7.83, 8.35, 7.26], [9.94, 8.54, 5.03], [0.22, 1.1, 5.53], [3.25, 1.95, 8.56], [4.57, 10.04, 4.05], [5.89, 3.08, 7.63], [0.98, 4.11, 4.84], [0.46, 9.49, 7.67], [0.46, 1.16, 9.88], [6.59, 10.31, 1.75], [5.6, 8.91, 9.56], [8.36, 3.56, 9.65], [5.5, 0.21, 6.72], [3.46, 6.2, 5.28], [7.78, 0.17, 4.82], [9.61, 5.59, 1.53], [1.99, 9.14, 4.29], [3.77, 1.53, 1.23], [5.93, 4.88, 5.2], [9.27, 5.78, 4.44], [3.29, 4.64, 7.71], [6.87, 5.61, 2.62], [2.81, 9.05, 1.36], [0.6, 6.29, 6.74], [8.52, 2.96, 5.15]], "Zn": [[6.0, 6.58, 4.39], [0.75, 9.8, 5.69], [8.95, 5.32, 8.88], [8.96, 9.66, 8.11], [5.79, 9.0, 2.85], [0.09, 1.79, 2.61], [0.5, 8.08, 3.45], [2.83, 7.28, 2.16], [3.73, 8.33, 10.27], [7.14, 3.8, 4.01], [1.66, 2.63, 9.3], [8.97, 7.16, 6.02], [4.48, 9.46, 7.8], [6.78, 7.42, 8.79], [4.95, 1.12, 5.08], [0.59, 4.74, 0.48], [1.62, 6.01, 5.07], [5.01, 5.73, 2.01], [6.46, 3.08, 9.55], [8.42, 6.81, 3.02], [8.79, 9.45, 3.73], [1.39, 4.87, 7.92]]}}, "density": {"method": "The volume that VASP's r²SCAN+rVV10 gave after the learned potential's quench.", "known_error": "It was 4% from the measured density (root mean square) in 45 oxide glasses and dense films.", "g_per_cm3": 5.04}, "thermal_conductivity": {"method": "Calculated by the harmonic theory of Allen and Feldman, in r²SCAN+rVV10 without spin, by our plane-wave PAW DFT code. That relaxed the cell's atoms again at its volume, to 0.003 eV/Å, and found its force constants by perturbation theory, at 500 eV and Γ. They were interpolated to 4×4×4 wavevectors, with the long-ranged forces of the Born charges. A mode's diffusivity sums its couplings to the others by the heat flux, and we gave that sum's delta function a Gaussian's standard deviation of 1.1 meV, which is four spacings of the lower half of the modes. The modes have Bose–Einstein statistics, and the structure is frozen at every temperature. Anharmonicity, the long free paths of sound waves, any electrons' heat and a film's interfaces are left out.", "known_error": "It usually reads low, and it failed its check on films. For about 55 bulk oxide glasses at room temperature, it gave a median 0.8 of the measured value, and 0.65 to 1.1 for eight in ten. About a quarter of those were measured as diffusivities, which we multiplied by our own heat capacities. For 19 oxide and nitride films the median was 0.8 too, but that range was 0.5 to 1.6, and it predicted the changes between one laboratory's films no better than assuming none. In–Zn and In–Ga–Zn oxides read 0.45 to 0.75, and no oxide of Hf or Zr could be checked. Other temperatures are nearly unchecked, and the cold values can be much lower still, as Si₃N₄'s was at 100 K.", "cautions": ["Some of these results are doubtful; see the notes after them."], "at_300_k_w_per_m_k": 0.86, "along_x_y_and_z_at_300_k_w_per_m_k": [0.822, 0.885, 0.872], "by_temperature_w_per_m_k": {"100 K": 0.457, "150 K": 0.619, "200 K": 0.731, "250 K": 0.807, "300 K": 0.86, "400 K": 0.923, "500 K": 0.956, "600 K": 0.976}, "notes_on_the_results": {"cautions": ["In this cell, the Bragg reflections are near or over our limit for a glass, so there may be some crystalline order."]}}, "dielectric_response": {"method": "Perturbation theory in r²SCAN+rVV10 by our DFT code, on a shifted 2×2×2 mesh, with the ions' part from the harmonic modes at Γ. One soft mode can dominate that part in a cell.", "known_error": "These weren't themselves checked against measurements. In 356 oxide cells both constants were a median 2% above those of a method in VASP, whose static constant erred by about 25% against measured oxides. That one was 1.6 to 1.8 times too high for five of nine films with much La or Zr, and only 0.4 to 0.6 of the four highest measured constants, those of Nb₂O₅, SrTa₂O₆, LaLuO₃ and a bismuth borate.", "electronic_dielectric_constant": 3.81, "static_dielectric_constant": 12.0, "mean_born_charges_e": {"Ga": 2.72, "In": 3.06, "Mg": 2.0, "O": -2.01, "Zn": 2.06}}, "notes_on_the_results": {"remarks": ["1 of the 6 melts showed Bragg peaks at first, and ended amorphous only when cooled again, faster."]}, "run_times": ["r²SCAN+rVV10 relaxation, perturbation theory with a field and Allen–Feldman sums in our DFT code (97 atoms): 587 s on 16 vCPUs (Intel Xeon)."]}